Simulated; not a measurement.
{"formula": "CoGeS", "space_group": "P2_1/c", "property": "Seebeck coefficient against doping and temperature", "of": {"carriers": "electrons"}, "method": {"name": "Boltzmann equation at a constant relaxation time, on HSE06's bands with spin–orbit coupling, as our own script fitted them to its levels and r²SCAN's", "program": "The DFT code and BoltzTraP2 26.3.1", "known_error": "In our tests on 16 doped crystals with gaps under 1 eV in r²SCAN, it missed 66 measured coefficients by 20 μV/K in the median, and nine in ten by under 70."}, "notes": ["BoltzTraP2 interpolated the bands from 595 k-points that symmetry leaves distinct, and misses further points near the edges by about 2 meV.", "The undoped values hang on the gap, and the coefficient above all on the assumption that electrons and holes have the same relaxation time. At 300 K they hold only for a perfect crystal, since a real one's defects can outnumber so few carriers.", "Each mass is that of one parabolic band with as many electrons and the same conductivity or Seebeck coefficient. Those are of the electrons alone, and count the undoped crystal's own among them.", "The values without an axis are for grains of all orientations side by side. In so low a symmetry the axes are the conductivity's principal ones, which are found anew at each doping and temperature.", "While one sign of carrier conducts, the coefficient depends on how the relaxation time changes with energy, and not on its length. The second set of values has scattering in proportion to the density of states, which in doped crystals missed measurements by more, nearly always falling short, and sometimes had the wrong sign.", "Doping only moves the Fermi level in the static crystal's bands, which is crude at 10²¹ per cm³. Phonon drag and polarons are left out, and whether the crystal can be so doped or so heated isn't calculated."], "caution": "Some of these results are doubtful; see the notes after them.", "values": {"net_doping_per_cm3": [1e+18, 1e+19, 1e+20, 1e+21], "seebeck_coefficient_microvolt_per_K": {"300 K": [-668, -474, -278, -99], "600 K": [139, -234, -344, -159], "900 K": [130, 87, -237, -193]}, "seebeck_coefficient_with_scattering_by_density_of_states_microvolt_per_K": {"300 K": [-583, -437, -245, -83], "600 K": [331, 198, -293, -142], "900 K": [231, 225, 13, -175]}, "seebeck_coefficient_by_axis_microvolt_per_K": {"best conducting": {"300 K": [-658, -461, -265, -90], "600 K": [20, -352, -335, -148], "900 K": [82, 8, -284, -182]}, "second": {"300 K": [-694, -506, -306, -110], "600 K": [187, -118, -360, -174], "900 K": [144, 134, -185, -209]}, "third": {"300 K": [-682, -497, -300, -116], "600 K": [269, -67, -360, -175], "900 K": [193, 163, -178, -205]}}, "conductivity_over_relaxation_time_1e18_per_ohm_m_s": {"300 K": [0.022, 0.22, 2.2, 21], "600 K": [0.31, 0.33, 2.1, 20], "900 K": [2.1, 2.0, 2.6, 19]}, "conductivity_over_relaxation_time_by_axis_1e18_per_ohm_m_s": {"best conducting": {"300 K": [0.045, 0.45, 4.4, 38], "600 K": [0.39, 0.53, 3.8, 35], "900 K": [2.6, 2.5, 4.2, 33]}, "second": {"300 K": [0.012, 0.12, 1.3, 15], "600 K": [0.31, 0.27, 1.5, 15], "900 K": [2.2, 2.0, 2.1, 15]}, "third": {"300 K": [0.0079, 0.078, 0.8, 9.0], "600 K": [0.24, 0.19, 0.91, 9.4], "900 K": [1.5, 1.4, 1.4, 9.6]}}, "undoped_seebeck_coefficient_microvolt_per_K": {"300 K": 304, "600 K": 180, "900 K": 135}, "undoped_seebeck_coefficient_with_scattering_by_density_of_states_microvolt_per_K": {"300 K": 632, "600 K": 333, "900 K": 232}, "undoped_seebeck_coefficient_by_axis_microvolt_per_K": {"best conducting": {"300 K": 197, "600 K": 99, "900 K": 91}, "second": {"300 K": 181, "600 K": 190, "900 K": 145}, "third": {"300 K": 573, "600 K": 293, "900 K": 196}}, "undoped_conductivity_over_relaxation_time_1e18_per_ohm_m_s": {"300 K": 0.0025, "600 K": 0.33, "900 K": 2.1}, "undoped_conductivity_over_relaxation_time_by_axis_1e18_per_ohm_m_s": {"best conducting": {"300 K": 0.0029, "600 K": 0.4, "900 K": 2.6}, "second": {"300 K": 0.0023, "600 K": 0.33, "900 K": 2.2}, "third": {"300 K": 0.0022, "600 K": 0.26, "900 K": 1.5}}, "undoped_carriers_of_each_sign_per_cm3": {"300 K": 3e+16, "600 K": 4.3e+18, "900 K": 3e+19}, "fermi_level_above_the_conduction_band_bottom_eV": {"300 K": [-0.14, -0.08, -0.02, 0.08], "600 K": [-0.25, -0.2, -0.09, 0.06], "900 K": [-0.27, -0.26, -0.17, 0.03]}, "conductivity_mass_in_electron_masses": {"300 K": [1.3, 1.3, 1.3, 1.4], "600 K": [1.4, 1.4, 1.4, 1.4], "900 K": [1.4, 1.4, 1.4, 1.5]}, "seebeck_mass_in_electron_masses": {"300 K": [4.0, 4.0, 3.9, 3.5], "600 K": [3.5, 3.5, 3.5, 3.3], "900 K": [3.2, 3.2, 3.2, 3.0]}, "highest_power_factor_over_relaxation_time_1e10_W_per_m_K2_s": {"300 K": 23, "600 K": 50, "900 K": 72}, "doping_at_that_power_factor_per_cm3": {"300 K": 4e+20, "600 K": 1e+21, "900 K": 1e+21}, "seebeck_coefficient_at_that_power_factor_microvolt_per_K": {"300 K": -156, "600 K": -162, "900 K": -193}, "gap_of_these_bands_eV": 0.39}, "structure": {"cell": {"a": 5.699, "b": 5.673, "c": 5.723, "beta": 112.07}, "sites": [["Co", "4e", 0.2082, 0.0106, 0.1983], ["Ge", "4e", 0.3555, 0.6344, 0.1257], ["S", "4e", 0.1534, 0.1296, 0.8191]], "relaxed_in": "r²SCAN", "starting_structure": "a calculated one from the Alexandria database"}, "ground_state": {"method": "r²SCAN", "program": "dft", "energy_above_hull_meV_per_atom": 22, "magnetic_order": "none"}, "notes_on_the_results": {"notes": ["The bands are r²SCAN's, corrected by a fit to HSE06's own levels at 52 k-points. Near the edges the fit misses a point that is left out of it by about 14 meV, on average.", "The bands have a gap of 0.39 eV, against a gap of 0.21 eV in r²SCAN with spin–orbit coupling. HSE06 was made self-consistent on a thin k-mesh, which can widen a narrow gap by about 0.05 eV.", "Within 0.3 eV of their bottom, the conduction bands have minima at a point near k = (0.13, 0, 0.08) (2 valleys) and at a point near k = (0.18, 0.5, 0.21) (2 valleys, 0.19 eV higher). Here k is in the reciprocal axes of the conventional cell. Valleys with a barrier of under 15 meV between them count as one.", "The undoped crystal's own electrons and holes change the coefficient by 10 μV/K or more up to 10¹⁹ per cm³ at 600 K and up to 10²⁰ at 900 K, and the second set's often at heavier doping and lower temperature too. Those values, of which some even have their sign reversed, hang on the gap, and on giving electrons and holes the same relaxation time.", "The highest power factor is sought among the dopings of 10¹⁷ to 10²¹ per cm³ that give the coefficient the carriers' own sign, and leave the Fermi level within 0.5 eV of the gap. At 900 K it is still rising at one of those limits.", "The remaining notes are on the crystal's structure and ground state.", "Learned potentials relaxed some other structures of this formula and put them higher, and DFT didn't calculate them, so one may still be lower.", "In r²SCAN, a gap as narrow as this crystal's is often half the real one, or less."]}, "run_times": {"this_property": ["r²SCAN+SOC single point with band energies, 10 runs (12 atoms, 5×5×5 k-mesh): from 14 s (bands at 62 k-points) to 50 s (bands at 73 k-points) on 16 vCPUs, summing to 5.1 min.", "Gaussian-process model of a hybrid's correction to the bands, 4 runs: 1 to 2 s each on 4 vCPUs (AMD EPYC), summing to 6 s.", "HSE06+SOC single point with band energies, 4 runs (12 atoms, 3×3×3 k-mesh, light settings): from 46 s (bands at 9 k-points) to 2.1 min (bands at 12 k-points) on 16 vCPUs, summing to 6.2 min.", "BoltzTraP2, band interpolation and Boltzmann transport (12 atoms, 8 bands, 595 irreducible k-points): 6 s on 4 vCPUs (AMD EPYC).", "BoltzTraP2, band interpolation and search for valleys (12 atoms, 8 bands, 595 irreducible k-points): 4 s on 4 vCPUs (AMD EPYC).", "Together these used 3.0 vCPU-hours."]}}